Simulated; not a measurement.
{"formula": "SnO2", "space_group": "P4_2/mnm", "property": "refractive index and optical absorption", "method": {"name": "r²SCAN by independent particles, moved to HSE06's gap, without excitons, local fields, phonons or spin–orbit coupling", "program": "dft", "known_error": "In our tests on 54 crystals with direct gaps over 1.2 eV, it missed the refractive index measured below the gap by 3% on average, while Abbe numbers were about a quarter too high, and absorption near the edge was often only half the measured."}, "notes": ["The onsets share the error of HSE06's gap. In our tests on 31 oxides and halides of Zn, Cd, Ga, In, Ge, Sn or Sb, HSE06's gap was nearly always narrower than the measured one, by 0.55 eV on average.", "The remaining notes are on the crystal's structure and ground state.", "The gap of an oxide of Zn, Cd, In or tetravalent Sn in r²SCAN is often half the real one."], "structure": {"cell": {"a": 4.76, "c": 3.201}, "sites": [["Sn", "2a", 0, 0, 0], ["O", "4f", 0.3059, 0.3059, 0]], "relaxed_in": "r²SCAN", "starting_structure": "a calculated one from the Materials Project"}, "values": {"refractive_index_at_long_wavelengths": 1.94, "electronic_permittivity": 3.75, "refractive_index_at_589_nm": 1.98, "refractive_index_at_589_nm_by_polarisation": {"across c": 1.95, "along c": 2.02}, "birefringence_at_long_wavelengths": 0.079, "birefringence_at_589_nm": 0.074, "abbe_number": 31, "onset_of_direct_absorption_at_1_per_μm_eV": 3.62, "onset_above_band_gap_eV": 0.78, "onset_of_direct_absorption_at_10_per_μm_eV": 4.84, "direct_absorption_at_589_nm_per_μm": 0, "efficiency_of_an_ideal_solar_cell_0.5_μm_thick_by_direct_absorption_percent": 0.7}, "measured": ["The measured electronic permittivity is 4.17, along c, on a single crystal (quoted by Wang et al., arXiv:2401.12158, 2024).", "The measured electronic permittivity is 3.79, in the basal plane, on a single crystal (quoted by Wang et al., arXiv:2401.12158, 2024).", "The measured refractive index is 2.098, for visible light polarised along c (quoted by Fleischer et al., U.S. Geological Survey Bulletin 1627, 1984).", "The measured refractive index is 2.001, for visible light polarised in the basal plane (quoted by Fleischer et al., U.S. Geological Survey Bulletin 1627, 1984).", "An index that is measured with visible or near-infrared light lies above its long-wavelength limit, and the more so the nearer the light is to the gap.", "Measured: electronic permittivity 4.05 (average over crystal directions).", "Measured: electronic permittivity 3.92 (rutile, low temperature).", "Measured: refractive index 2.006 (rutile).", "Measured: refractive index 2.003 (cassiterite, single crystal, at 589 nm, in the basal plane).", "Measured: refractive index 2.0972 (cassiterite, single crystal, at 585 nm, along c).", "Measured: refractive index 2 (mean index).", "Measured: refractive index 2.006 (cassiterite, at 585.1 nm, in the basal plane).", "Measured: refractive index 2.093 (cassiterite, single crystal, at 589 nm, along c).", "Measured: refractive index 1.9968 (cassiterite, at 589 nm, anisotropic crystal).", "Measured: refractive index 2.09 (rutile, single crystal, at 350 nm, in the basal plane).", "Measured: refractive index 2.088 (tetragonal, at 589 nm, along c).", "Measured: size of the birefringence 0.097 (cassiterite (rutile), at 589 nm).", "Measured: size of the birefringence 0.098 (cassiterite, at 589 nm)."], "ground_state": {"method": "r²SCAN", "program": "dft", "energy_above_hull_meV_per_atom": 0, "magnetic_order": "none"}, "notes_on_the_results": {"notes": ["Every transition is moved up by 1.07 eV, which makes the least direct gap 2.84 eV, as in HSE06. That is also its band gap.", "The transition across r²SCAN's least direct gap, at Γ, is forbidden or nearly so: its Kane energy 2|p|²/m is under 0.01 eV. The first transition at that point whose mean Kane energy is 1 eV or more lies 0.77 eV higher.", "Direct absorption that is under 1 per μm, but can still matter in a thick piece, begins at the least direct gap of 2.84 eV.", "Some polarisation reaches 1 per μm at 3.61 eV, and at 4.28 eV all of them do, a spread of 0.67 eV. By axis, it is first reached at 3.61 eV across c and 4.28 eV along c.", "Up to 10 eV, the mean ε₂, smoothed, has a peak of 4.0 at 8.7 eV.", "Sunlight (AM1.5G) offers 2.8 mA/cm² above the band gap of 2.84 eV, of which a film 500 nm thick on a mirror, with no reflection at its front, absorbs 0.3. With only the radiative loss of a perfect absorber with that gap, a film's efficiency would be 0.7%.", "The remaining notes are on the crystal's structure and ground state.", "The crystal's relaxation began in space group Pnnm with 6 atoms in the primitive cell, and ended within 0.03 Å of the higher symmetry of space group P4_2/mnm."]}, "run_times": {"this_property": ["HSE06 single point (6 atoms, 175 k-points): 8 s on 16 vCPUs (AMD EPYC).", "r²SCAN single point with independent-particle optics, 2 runs (6 atoms, 240 k-points): 6 s (1 k-point for the optics, 9 empty bands) and 2.0 min (18 empty bands) on 4 vCPUs (Intel Xeon).", "Together these used 10 vCPU-minutes."]}}